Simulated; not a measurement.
{"material": "amorphous Mg₀.₆Ti₀.₄O₁.₄ on GaN", "family": "amorphous insulators on GaN and silicon carbide", "design": {"channel": "GaN", "host": "Mg", "guest": "Ti", "share": 0.4, "nitrogen": 0}, "what": "one periodic stack of amorphous Mg₀.₆Ti₀.₄O₁.₄ and GaN(0001), with two interfaces", "formula": "Ga120Mg30Ti20H18N120O79", "method": "Quenched from the melt with the learned potential PET-MAD, and partly relaxed in r²SCAN with the channel's inner planes held. The barriers use this stack's line-up, HSE06 edges for the channel, and dielectric-dependent PBE0 edges for the vibrating glass. The channel is two mirrored halves, whose backs are capped with hydrogen and face each other across a gap.", "check_against_measurements": {"summary": "Barriers for holes were compared with 18 photoemission values from three groups, mostly of simple oxides on GaN. A change of insulator within one group's values was 0.63 eV off, against 1.03 eV for predicting no change, but among the metal oxides alone it was hardly better than predicting no change. Barriers for electrons failed the same check (1.6 eV off, no better than no change), and oxynitrides, the interface's own dipole and the other properties are unchecked.", "properties": {"barrier for holes": {"bar": "missed, with an error in a change of 0.63 eV, where 0.5 was allowed and predicting no change gives 1.03", "least_change_taken_as_resolved": "0.65 eV"}}, "failed": {"barrier for electrons": "an error in a change of 1.63 eV, against a bar of 0.50 and 1.60 for predicting no change"}}, "known_limit": "Against 12 measured cases on GaN and SiC, ten of this method's conduction edges were within about 0.8 eV, as often high as low. MgO's was about 3 eV too low, and that of an oxide of Al and Ti 1.5 eV too high. So a change in the barrier for electrons between insulators was no better than predicting none.", "caveats": ["By our own rule, a cell is partly crystallised if its cations' strongest Bragg peak is over half a perfect crystal's. Glassy ones have 0.15 to 0.4 of it, and some lie between.", "The hybrid's gaps of these glasses can miss those of real films by about 2 eV either way. Silica's is 9.9 eV against a measured 8.9 (Afanas'ev and Stesmans, 2000), and MgO's barriers on GaN are 2.3 eV for holes and 0.1 for electrons, against a measured 1.2 and 2.8 (Supardan and colleagues, 2019)."], "why_null": "On GaN, this method put the conduction edge about 3 eV too low for MgO, and 1.5 eV too high for an oxide of Al and Ti, so it gives no barrier for electrons for insulators like those.", "against_photoemission": "This very pair wasn't compared. In the check's MgO on GaN, the insulator's conduction edge over the channel's valence edge is 2.91 eV below one group's measured value, and the barrier for holes is 1.12 eV above one group's measured value. This design may miss by another amount.", "quench_ps": 13.8, "partly_crystallised": false, "strongest_bragg_peak_of_the_cations": 0.354, "barriers_ev": {"electrons": null, "holes": 1.361}, "r2scan_gap_at_one_k_point_ev": 2.163, "largest_force_left_ev_angstrom": 0.299, "structure_from_learned_potential": {"lattice_angstrom": [[9.567, 5.524, 0.0], [-9.567, 5.524, 0.0], [0.0, 0.0, 45.911]], "sites_fractional": [["Ga", 0.9966, 0.4958, 0.6119], ["Ga", 0.1639, 0.8267, 0.6081], ["Ga", 0.9994, 0.9963, 0.6097], ["Ga", 0.1698, 0.336, 0.613], ["Ga", 0.3336, 0.6675, 0.6112], ["Ga", 0.3296, 0.163, 0.6142], ["Ga", 0.4992, 0.5036, 0.6119], ["Ga", 0.669, 0.8323, 0.6103], ["Ga", 0.5027, 0.9961, 0.6077], ["Ga", 0.6653, 0.3303, 0.6102], ["Ga", 0.8319, 0.6625, 0.6095], ["Ga", 0.8356, 0.1637, 0.6104], ["N", 0.1646, 0.6611, 0.5965], ["N", 0.3336, 0.9998, 0.5979], ["N", 0.1675, 0.1665, 0.5982], ["N", 0.3333, 0.5008, 0.5974], ["N", 0.5014, 0.8281, 0.5959], ["N", 0.4953, 0.3311, 0.5996], ["N", 0.6662, 0.6643, 0.5962], ["N", 0.835, 0.9987, 0.5965], ["N", 0.6696, 0.1663, 0.5961], ["N", 0.8314, 0.4959, 0.5965], ["N", 0.9976, 0.8295, 0.5959], ["N", 0.0016, 0.3313, 0.5976], ["Ga", 0.1664, 0.665, 0.5543], ["Ga", 0.3334, 0.001, 0.5546], ["Ga", 0.1674, 0.1675, 0.5552], ["Ga", 0.3333, 0.5001, 0.555], ["Ga", 0.5001, 0.8316, 0.5539], ["Ga", 0.4989, 0.3331, 0.5555], ["Ga", 0.6663, 0.6662, 0.5543], ["Ga", 0.8334, 0.9999, 0.5542], ["Ga", 0.668, 0.1673, 0.554], ["Ga", 0.8336, 0.4995, 0.5543], ["Ga", 0.9991, 0.8327, 0.5538], ["Ga", 0.0008, 0.3334, 0.555], ["N", 0.0, 0.5, 0.5406], ["N", 0.1667, 0.8333, 0.5406], ["N", 0.0, 0.0, 0.5406], ["N", 0.1667, 0.3333, 0.5406], ["N", 0.3333, 0.6667, 0.5406], ["N", 0.3333, 0.1667, 0.5406], ["N", 0.5, 0.5, 0.5406], ["N", 0.6667, 0.8333, 0.5406], ["N", 0.5, 0.0, 0.5406], ["N", 0.6667, 0.3333, 0.5406], ["N", 0.8333, 0.6667, 0.5406], ["N", 0.8333, 0.1667, 0.5406], ["Ga", 0.0, 0.5, 0.498], ["Ga", 0.1667, 0.8333, 0.498], ["Ga", 0.0, 0.0, 0.498], ["Ga", 0.1667, 0.3333, 0.498], ["Ga", 0.3333, 0.6667, 0.498], ["Ga", 0.3333, 0.1667, 0.498], ["Ga", 0.5, 0.5, 0.498], ["Ga", 0.6667, 0.8333, 0.498], ["Ga", 0.5, 0.0, 0.498], ["Ga", 0.6667, 0.3333, 0.498], ["Ga", 0.8333, 0.6667, 0.498], ["Ga", 0.8333, 0.1667, 0.498], ["N", 0.1667, 0.6667, 0.484], ["N", 0.3333, 1.0, 0.484], ["N", 0.1667, 0.1667, 0.484], ["N", 0.3333, 0.5, 0.484], ["N", 0.5, 0.8333, 0.484], ["N", 0.5, 0.3333, 0.484], ["N", 0.6667, 0.6667, 0.484], ["N", 0.8333, 1.0, 0.484], ["N", 0.6667, 0.1667, 0.484], ["N", 0.8333, 0.5, 0.484], ["N", 0.0, 0.8333, 0.484], ["N", 1.0, 0.3333, 0.484], ["Ga", 0.1667, 0.6667, 0.4414], ["Ga", 0.3333, 1.0, 0.4414], ["Ga", 0.1667, 0.1667, 0.4414], ["Ga", 0.3333, 0.5, 0.4414], ["Ga", 0.5, 0.8333, 0.4414], ["Ga", 0.5, 0.3333, 0.4414], ["Ga", 0.6667, 0.6667, 0.4414], ["Ga", 0.8333, 1.0, 0.4414], ["Ga", 0.6667, 0.1667, 0.4414], ["Ga", 0.8333, 0.5, 0.4414], ["Ga", 0.0, 0.8333, 0.4414], ["Ga", 1.0, 0.3333, 0.4414], ["N", 0.0, 0.5, 0.4275], ["N", 0.1667, 0.8333, 0.4275], ["N", 0.0, 0.0, 0.4275], ["N", 0.1667, 0.3333, 0.4275], ["N", 0.3333, 0.6667, 0.4275], ["N", 0.3333, 0.1667, 0.4275], ["N", 0.5, 0.5, 0.4275], ["N", 0.6667, 0.8333, 0.4275], ["N", 0.5, 0.0, 0.4275], ["N", 0.6667, 0.3333, 0.4275], ["N", 0.8333, 0.6667, 0.4275], ["N", 0.8333, 0.1667, 0.4275], ["Ga", 0.0, 0.5, 0.3848], ["Ga", 0.1667, 0.8333, 0.3848], ["Ga", 0.0, 0.0, 0.3848], ["Ga", 0.1667, 0.3333, 0.3848], ["Ga", 0.3333, 0.6667, 0.3848], ["Ga", 0.3333, 0.1667, 0.3848], ["Ga", 0.5, 0.5, 0.3848], ["Ga", 0.6667, 0.8333, 0.3848], ["Ga", 0.5, 0.0, 0.3848], ["Ga", 0.6667, 0.3333, 0.3848], ["Ga", 0.8333, 0.6667, 0.3848], ["Ga", 0.8333, 0.1667, 0.3848], ["N", 0.1667, 0.6667, 0.3709], ["N", 0.3333, 1.0, 0.3709], ["N", 0.1667, 0.1667, 0.3709], ["N", 0.3333, 0.5, 0.3709], ["N", 0.5, 0.8333, 0.3709], ["N", 0.5, 0.3333, 0.3709], ["N", 0.6667, 0.6667, 0.3709], ["N", 0.8333, 1.0, 0.3709], ["N", 0.6667, 0.1667, 0.3709], ["N", 0.8333, 0.5, 0.3709], ["N", 0.0, 0.8333, 0.3709], ["N", 1.0, 0.3333, 0.3709], ["H", 0.3333, 1.0, 0.3487], ["H", 0.1667, 0.1667, 0.3487], ["H", 0.3333, 0.5, 0.3487], ["H", 0.5, 0.8333, 0.3487], ["H", 0.6667, 0.6667, 0.3487], ["H", 0.6667, 0.1667, 0.3487], ["H", 0.8333, 0.5, 0.3487], ["H", 0.0, 0.8333, 0.3487], ["H", 1.0, 0.3333, 0.3487], ["Ga", 0.0122, 0.5056, 0.9999], ["Ga", 0.1733, 0.839, 0.9983], ["Ga", 0.0069, 0.0061, 0.001], ["Ga", 0.1763, 0.3393, 0.9998], ["Ga", 0.3384, 0.6701, 0.9994], ["Ga", 0.3401, 0.1723, 0.9997], ["Ga", 0.5076, 0.5037, 0.9994], ["Ga", 0.6749, 0.838, 0.0006], ["Ga", 0.5071, 0.0062, 0.0], ["Ga", 0.673, 0.3361, 0.9989], ["Ga", 0.8416, 0.6722, 0.9995], ["Ga", 0.8395, 0.1721, 0.001], ["N", 0.1743, 0.6735, 0.0136], ["N", 0.3383, 0.0048, 0.0135], ["N", 0.175, 0.1734, 0.0143], ["N", 0.3411, 0.5056, 0.0135], ["N", 0.5043, 0.8361, 0.0135], ["N", 0.507, 0.3376, 0.0136], ["N", 0.6724, 0.6688, 0.014], ["N", 0.8395, 0.0051, 0.0149], ["N", 0.6724, 0.1714, 0.0146], ["N", 0.8419, 0.5031, 0.0129], ["N", 0.0079, 0.8384, 0.014], ["N", 0.0094, 0.3385, 0.0141], ["Ga", 0.1677, 0.6679, 0.0562], ["Ga", 0.3336, 0.0004, 0.056], ["Ga", 0.168, 0.1677, 0.0565], ["Ga", 0.3344, 0.5008, 0.0562], ["Ga", 0.5004, 0.8336, 0.0561], ["Ga", 0.5011, 0.3339, 0.0562], ["Ga", 0.6673, 0.6668, 0.0563], ["Ga", 0.8341, 0.0006, 0.0568], ["Ga", 0.6672, 0.1674, 0.0566], ["Ga", 0.8343, 0.5002, 0.0558], ["Ga", 0.0012, 0.8338, 0.0563], ["Ga", 0.0013, 0.334, 0.0565], ["N", 0.0, 0.5, 0.0705], ["N", 0.1667, 0.8333, 0.0705], ["N", 0.0, 0.0, 0.0705], ["N", 0.1667, 0.3333, 0.0705], ["N", 0.3333, 0.6667, 0.0705], ["N", 0.3333, 0.1667, 0.0705], ["N", 0.5, 0.5, 0.0705], ["N", 0.6667, 0.8333, 0.0705], ["N", 0.5, 0.0, 0.0705], ["N", 0.6667, 0.3333, 0.0705], ["N", 0.8333, 0.6667, 0.0705], ["N", 0.8333, 0.1667, 0.0705], ["Ga", 0.0, 0.5, 0.1131], ["Ga", 0.1667, 0.8333, 0.1131], ["Ga", 0.0, 0.0, 0.1131], ["Ga", 0.1667, 0.3333, 0.1131], ["Ga", 0.3333, 0.6667, 0.1131], ["Ga", 0.3333, 0.1667, 0.1131], ["Ga", 0.5, 0.5, 0.1131], ["Ga", 0.6667, 0.8333, 0.1131], ["Ga", 0.5, 0.0, 0.1131], ["Ga", 0.6667, 0.3333, 0.1131], ["Ga", 0.8333, 0.6667, 0.1131], ["Ga", 0.8333, 0.1667, 0.1131], ["N", 0.1667, 0.6667, 0.1271], ["N", 0.3333, 1.0, 0.1271], ["N", 0.1667, 0.1667, 0.1271], ["N", 0.3333, 0.5, 0.1271], ["N", 0.5, 0.8333, 0.1271], ["N", 0.5, 0.3333, 0.1271], ["N", 0.6667, 0.6667, 0.1271], ["N", 0.8333, 1.0, 0.1271], ["N", 0.6667, 0.1667, 0.1271], ["N", 0.8333, 0.5, 0.1271], ["N", 0.0, 0.8333, 0.1271], ["N", 1.0, 0.3333, 0.1271], ["Ga", 0.1667, 0.6667, 0.1697], ["Ga", 0.3333, 1.0, 0.1697], ["Ga", 0.1667, 0.1667, 0.1697], ["Ga", 0.3333, 0.5, 0.1697], ["Ga", 0.5, 0.8333, 0.1697], ["Ga", 0.5, 0.3333, 0.1697], ["Ga", 0.6667, 0.6667, 0.1697], ["Ga", 0.8333, 1.0, 0.1697], ["Ga", 0.6667, 0.1667, 0.1697], ["Ga", 0.8333, 0.5, 0.1697], ["Ga", 0.0, 0.8333, 0.1697], ["Ga", 1.0, 0.3333, 0.1697], ["N", 0.0, 0.5, 0.1837], ["N", 0.1667, 0.8333, 0.1837], ["N", 0.0, 0.0, 0.1837], ["N", 0.1667, 0.3333, 0.1837], ["N", 0.3333, 0.6667, 0.1837], ["N", 0.3333, 0.1667, 0.1837], ["N", 0.5, 0.5, 0.1837], ["N", 0.6667, 0.8333, 0.1837], ["N", 0.5, 0.0, 0.1837], ["N", 0.6667, 0.3333, 0.1837], ["N", 0.8333, 0.6667, 0.1837], ["N", 0.8333, 0.1667, 0.1837], ["Ga", 0.0, 0.5, 0.2263], ["Ga", 0.1667, 0.8333, 0.2263], ["Ga", 0.0, 0.0, 0.2263], ["Ga", 0.1667, 0.3333, 0.2263], ["Ga", 0.3333, 0.6667, 0.2263], ["Ga", 0.3333, 0.1667, 0.2263], ["Ga", 0.5, 0.5, 0.2263], ["Ga", 0.6667, 0.8333, 0.2263], ["Ga", 0.5, 0.0, 0.2263], ["Ga", 0.6667, 0.3333, 0.2263], ["Ga", 0.8333, 0.6667, 0.2263], ["Ga", 0.8333, 0.1667, 0.2263], ["N", 0.1667, 0.6667, 0.2402], ["N", 0.3333, 1.0, 0.2402], ["N", 0.1667, 0.1667, 0.2402], ["N", 0.3333, 0.5, 0.2402], ["N", 0.5, 0.8333, 0.2402], ["N", 0.5, 0.3333, 0.2402], ["N", 0.6667, 0.6667, 0.2402], ["N", 0.8333, 1.0, 0.2402], ["N", 0.6667, 0.1667, 0.2402], ["N", 0.8333, 0.5, 0.2402], ["N", 0.0, 0.8333, 0.2402], ["N", 1.0, 0.3333, 0.2402], ["H", 0.3333, 1.0, 0.2624], ["H", 0.1667, 0.1667, 0.2624], ["H", 0.3333, 0.5, 0.2624], ["H", 0.5, 0.8333, 0.2624], ["H", 0.6667, 0.6667, 0.2624], ["H", 0.6667, 0.1667, 0.2624], ["H", 0.8333, 0.5, 0.2624], ["H", 0.0, 0.8333, 0.2624], ["H", 1.0, 0.3333, 0.2624], ["Mg", 0.3384, 0.5439, 0.6798], ["O", 0.0942, 0.9055, 0.705], ["Mg", 0.0367, 0.0142, 0.884], ["O", 0.7198, 0.2655, 0.8076], ["Ti", 0.144, 0.9559, 0.6673], ["Ti", 0.4513, 0.8532, 0.6769], ["O", 0.542, 0.9901, 0.6461], ["Ti", 0.9002, 0.7055, 0.8333], ["O", 0.4259, 0.1022, 0.8031], ["O", 0.3385, 0.5044, 0.9133], ["O", 0.8474, 0.1853, 0.9612], ["Ti", 0.6815, 0.1666, 0.668], ["O", 0.8767, 0.0423, 0.9125], ["O", 0.018, 0.0217, 0.9614], ["O", 0.2605, 0.84, 0.8278], ["Mg", 0.1698, 0.009, 0.9396], ["O", 0.0046, 0.314, 0.7448], ["O", 0.2215, 0.5641, 0.8476], ["O", 0.5065, 0.5468, 0.6517], ["O", 0.6293, 0.0303, 0.8508], ["O", 0.4868, 0.3326, 0.912], ["O", 0.8053, 0.287, 0.695], ["Mg", 0.6556, 0.8107, 0.7253], ["O", 0.025, 0.3403, 0.8114], ["Mg", 0.857, 0.8545, 0.9399], ["O", 0.834, 0.3106, 0.8639], ["O", 0.1566, 0.5096, 0.6977], ["O", 0.3633, 0.3764, 0.8547], ["Ti", 0.9423, 0.0052, 0.7909], ["O", 0.1868, 0.3576, 0.6527], ["Mg", 0.8151, 0.4732, 0.6757], ["Ti", 0.5781, 0.2238, 0.7752], ["Mg", 0.0081, 0.7016, 0.9338], ["O", 0.0365, 0.1637, 0.6978], ["O", 0.0175, 0.5293, 0.776], ["O", 0.3819, 0.4079, 0.7057], ["Mg", 0.5227, 0.6838, 0.9386], ["O", 0.504, 0.4984, 0.9584], ["O", 0.4933, 0.8481, 0.7973], ["Mg", 0.355, 0.85, 0.9394], ["O", 0.8714, 0.1185, 0.7788], ["O", 0.6629, 0.3061, 0.6504], ["O", 0.7526, 0.2893, 0.7563], ["O", 0.7511, 0.5687, 0.8674], ["Mg", 0.0757, 0.5304, 0.818], ["Ti", 0.3495, 0.3444, 0.9349], ["O", 0.0002, 0.1667, 0.8647], ["O", 0.3343, 0.6652, 0.9577], ["O", 0.8367, 0.1514, 0.6516], ["O", 0.7087, 0.8337, 0.6496], ["O", 0.0447, 0.5093, 0.9593], ["O", 0.8903, 0.8398, 0.8582], ["O", 0.8491, 0.6829, 0.9601], ["O", 0.0065, 0.9784, 0.6503], ["O", 0.5293, 0.8524, 0.9174], ["Mg", 0.8571, 0.3592, 0.941], ["O", 0.1416, 0.8131, 0.6483], ["O", 0.6861, 0.8456, 0.961], ["O", 0.5312, 0.3409, 0.7555], ["O", 0.682, 0.5335, 0.7002], ["Ti", 0.7288, 0.7127, 0.8783], ["O", 0.8632, 0.5156, 0.9181], ["O", 0.3429, 0.1813, 0.9586], ["Mg", 0.1391, 0.6536, 0.6746], ["Ti", 0.9213, 0.7425, 0.7148], ["Ti", 0.2388, 0.7237, 0.8615], ["Ti", 0.5333, 0.9726, 0.8907], ["Ti", 0.9093, 0.308, 0.7802], ["O", 0.192, 0.3461, 0.9585], ["O", 0.7716, 0.8533, 0.801], ["Mg", 0.6174, 0.8525, 0.8274], ["Ti", 0.6782, 0.6681, 0.6682], ["Ti", 0.5387, 0.469, 0.7276], ["O", 0.2908, 0.1328, 0.6562], ["O", 0.1883, 0.6568, 0.9062], ["O", 0.2485, 0.8409, 0.7644], ["O", 0.002, 0.0119, 0.7533], ["O", 0.2213, 0.1972, 0.9097], ["O", 0.97, 0.6121, 0.7041], ["O", 0.5148, 0.0154, 0.9602], ["O", 0.802, 0.6317, 0.6496], ["O", 0.0182, 0.8715, 0.9135], ["O", 0.6844, 0.6872, 0.9158], ["Mg", 0.8643, 0.9964, 0.6748], ["O", 0.333, 0.695, 0.6511], ["Mg", 0.0143, 0.3423, 0.6743], ["Ti", 0.3821, 0.9149, 0.7942], ["O", 0.7426, 0.5812, 0.8124], ["Mg", 0.0123, 0.1818, 0.9431], ["Mg", 0.3484, 0.9416, 0.7296], ["O", 0.7748, 0.0195, 0.7217], ["Mg", 0.5128, 0.1758, 0.938], ["O", 0.5112, 0.0599, 0.7544], ["Mg", 0.6889, 0.1396, 0.7282], ["Mg", 0.0434, 0.5005, 0.7309], ["Mg", 0.2342, 0.2563, 0.6812], ["Mg", 0.5837, 0.4674, 0.8416], ["O", 0.5426, 0.2722, 0.8558], ["O", 0.5956, 0.6337, 0.7473], ["O", 0.4185, 0.7958, 0.8672], ["O", 0.9834, 0.489, 0.6515], ["Mg", 0.6959, 0.515, 0.9374], ["O", 0.6756, 0.3374, 0.9585], ["O", 0.0205, 0.8272, 0.8067], ["Ti", 0.1847, 0.5247, 0.9322], ["O", 0.6935, 0.1321, 0.9065], ["Ti", 0.9565, 0.1302, 0.7345], ["Ti", 0.6687, 0.2118, 0.8447], ["Ti", 0.3666, 0.2357, 0.8768], ["Mg", 0.381, 0.564, 0.8704], ["Mg", 0.1296, 0.2699, 0.834], ["O", 0.4044, 0.0101, 0.9059], ["O", 0.5101, 0.7449, 0.6956], ["Mg", 0.0523, 0.7252, 0.7745], ["O", 0.2979, 0.8304, 0.6951], ["O", 0.0069, 0.6245, 0.8467], ["Mg", 0.7342, 0.6834, 0.7787], ["O", 0.0117, 0.3387, 0.914], ["O", 0.8025, 0.8053, 0.699], ["O", 0.1848, 0.8453, 0.9576], ["O", 0.1029, 0.1077, 0.8112], ["O", 0.5795, 0.6745, 0.8543], ["Mg", 0.6904, 0.0122, 0.9422], ["Ti", 0.892, 0.1934, 0.8899], ["Mg", 0.2079, 0.0057, 0.8221], ["O", 0.8946, 0.7167, 0.7525], ["O", 0.2304, 0.076, 0.862], ["O", 0.555, 0.044, 0.6968], ["Mg", 0.8795, 0.4962, 0.8782]]}, "structure_after_r2scan": {"lattice_angstrom": [[9.567, 5.524, 0.0], [-9.567, 5.524, 0.0], [0.0, 0.0, 45.911]], "sites_fractional": [["Ga", 0.9953, 0.4951, 0.612], ["Ga", 0.162, 0.8249, 0.6089], ["Ga", 0.9976, 0.9942, 0.6094], ["Ga", 0.1683, 0.3352, 0.6131], ["Ga", 0.3313, 0.6667, 0.6121], ["Ga", 0.3264, 0.1601, 0.6145], ["Ga", 0.4967, 0.5017, 0.612], ["Ga", 0.6668, 0.8307, 0.61], ["Ga", 0.4986, 0.9949, 0.6077], ["Ga", 0.663, 0.3283, 0.6107], ["Ga", 0.8297, 0.6607, 0.61], ["Ga", 0.8343, 0.1619, 0.6095], ["N", 0.1633, 0.6604, 0.5968], ["N", 0.3295, 0.9979, 0.5977], ["N", 0.1655, 0.1654, 0.5984], ["N", 0.3317, 0.5006, 0.5976], ["N", 0.4991, 0.8274, 0.5962], ["N", 0.4929, 0.329, 0.5998], ["N", 0.6645, 0.6627, 0.5964], ["N", 0.8333, 0.9965, 0.5961], ["N", 0.6675, 0.1645, 0.5961], ["N", 0.8293, 0.4945, 0.5968], ["N", 0.9961, 0.8272, 0.5962], ["N", 0.0003, 0.3306, 0.5976], ["Ga", 0.1664, 0.6652, 0.5545], ["Ga", 0.3325, 0.0007, 0.5547], ["Ga", 0.1673, 0.1676, 0.5553], ["Ga", 0.3331, 0.5004, 0.5551], ["Ga", 0.4997, 0.8314, 0.5542], ["Ga", 0.4984, 0.3328, 0.5557], ["Ga", 0.6662, 0.6659, 0.5544], ["Ga", 0.8332, 0.9995, 0.554], ["Ga", 0.6676, 0.1671, 0.554], ["Ga", 0.8333, 0.4994, 0.5546], ["Ga", 0.999, 0.8322, 0.554], ["Ga", 0.0009, 0.3336, 0.555], ["N", 0.0, 0.5, 0.5406], ["N", 0.1667, 0.8333, 0.5406], ["N", 0.0, 0.0, 0.5406], ["N", 0.1667, 0.3333, 0.5406], ["N", 0.3333, 0.6667, 0.5406], ["N", 0.3333, 0.1667, 0.5406], ["N", 0.5, 0.5, 0.5406], ["N", 0.6667, 0.8333, 0.5406], ["N", 0.5, 0.0, 0.5406], ["N", 0.6667, 0.3333, 0.5406], ["N", 0.8333, 0.6667, 0.5406], ["N", 0.8333, 0.1667, 0.5406], ["Ga", 0.0, 0.5, 0.498], ["Ga", 0.1667, 0.8333, 0.498], ["Ga", 0.0, 0.0, 0.498], ["Ga", 0.1667, 0.3333, 0.498], ["Ga", 0.3333, 0.6667, 0.498], ["Ga", 0.3333, 0.1667, 0.498], ["Ga", 0.5, 0.5, 0.498], ["Ga", 0.6667, 0.8333, 0.498], ["Ga", 0.5, 0.0, 0.498], ["Ga", 0.6667, 0.3333, 0.498], ["Ga", 0.8333, 0.6667, 0.498], ["Ga", 0.8333, 0.1667, 0.498], ["N", 0.1667, 0.6667, 0.484], ["N", 0.3333, 1.0, 0.484], ["N", 0.1667, 0.1667, 0.484], ["N", 0.3333, 0.5, 0.484], ["N", 0.5, 0.8333, 0.484], ["N", 0.5, 0.3333, 0.484], ["N", 0.6667, 0.6667, 0.484], ["N", 0.8333, 1.0, 0.484], ["N", 0.6667, 0.1667, 0.484], ["N", 0.8333, 0.5, 0.484], ["N", 0.0, 0.8333, 0.484], ["N", 1.0, 0.3333, 0.484], ["Ga", 0.1667, 0.6667, 0.4414], ["Ga", 0.3333, 1.0, 0.4414], ["Ga", 0.1667, 0.1667, 0.4414], ["Ga", 0.3333, 0.5, 0.4414], ["Ga", 0.5, 0.8333, 0.4414], ["Ga", 0.5, 0.3333, 0.4414], ["Ga", 0.6667, 0.6667, 0.4414], ["Ga", 0.8333, 1.0, 0.4414], ["Ga", 0.6667, 0.1667, 0.4414], ["Ga", 0.8333, 0.5, 0.4414], ["Ga", 0.0, 0.8333, 0.4414], ["Ga", 1.0, 0.3333, 0.4414], ["N", 0.0, 0.5, 0.4275], ["N", 0.1667, 0.8333, 0.4275], ["N", 0.0, 0.0, 0.4275], ["N", 0.1667, 0.3333, 0.4275], ["N", 0.3333, 0.6667, 0.4275], ["N", 0.3333, 0.1667, 0.4275], ["N", 0.5, 0.5, 0.4275], ["N", 0.6667, 0.8333, 0.4275], ["N", 0.5, 0.0, 0.4275], ["N", 0.6667, 0.3333, 0.4275], ["N", 0.8333, 0.6667, 0.4275], ["N", 0.8333, 0.1667, 0.4275], ["Ga", 0.0, 0.5, 0.3848], ["Ga", 0.1667, 0.8333, 0.3848], ["Ga", 0.0, 0.0, 0.3848], ["Ga", 0.1667, 0.3333, 0.3848], ["Ga", 0.3333, 0.6667, 0.3848], ["Ga", 0.3333, 0.1667, 0.3848], ["Ga", 0.5, 0.5, 0.3848], ["Ga", 0.6667, 0.8333, 0.3848], ["Ga", 0.5, 0.0, 0.3848], ["Ga", 0.6667, 0.3333, 0.3848], ["Ga", 0.8333, 0.6667, 0.3848], ["Ga", 0.8333, 0.1667, 0.3848], ["N", 0.1667, 0.6667, 0.3709], ["N", 0.3333, 1.0, 0.3709], ["N", 0.1667, 0.1667, 0.3709], ["N", 0.3333, 0.5, 0.3709], ["N", 0.5, 0.8333, 0.3709], ["N", 0.5, 0.3333, 0.3709], ["N", 0.6667, 0.6667, 0.3709], ["N", 0.8333, 1.0, 0.3709], ["N", 0.6667, 0.1667, 0.3709], ["N", 0.8333, 0.5, 0.3709], ["N", 0.0, 0.8333, 0.3709], ["N", 1.0, 0.3333, 0.3709], ["H", 0.3333, 1.0, 0.3487], ["H", 0.1667, 0.1667, 0.3487], ["H", 0.3333, 0.5, 0.3487], ["H", 0.5, 0.8333, 0.3487], ["H", 0.6667, 0.6667, 0.3487], ["H", 0.6667, 0.1667, 0.3487], ["H", 0.8333, 0.5, 0.3487], ["H", 0.0, 0.8333, 0.3487], ["H", 1.0, 0.3333, 0.3487], ["Ga", 0.0067, 0.5044, 0.0006], ["Ga", 0.1684, 0.8384, 0.9988], ["Ga", 0.0019, 0.0056, 0.0012], ["Ga", 0.1703, 0.3382, 1.0], ["Ga", 0.3341, 0.6695, 0.0004], ["Ga", 0.3354, 0.1715, 0.0001], ["Ga", 0.5025, 0.5023, 0.9997], ["Ga", 0.67, 0.8366, 0.0009], ["Ga", 0.5023, 0.0052, 0.0005], ["Ga", 0.6678, 0.3347, 0.9992], ["Ga", 0.8371, 0.6713, 0.9999], ["Ga", 0.8346, 0.1708, 0.0012], ["N", 0.1699, 0.6727, 0.0138], ["N", 0.334, 0.0043, 0.0137], ["N", 0.1706, 0.1731, 0.0142], ["N", 0.3364, 0.5041, 0.0136], ["N", 0.5004, 0.8356, 0.0138], ["N", 0.5027, 0.3368, 0.0138], ["N", 0.6679, 0.6676, 0.0141], ["N", 0.8349, 0.004, 0.0149], ["N", 0.6682, 0.1707, 0.0147], ["N", 0.8373, 0.5021, 0.0131], ["N", 0.0034, 0.8381, 0.0141], ["N", 0.0047, 0.3374, 0.0143], ["Ga", 0.1671, 0.6679, 0.0564], ["Ga", 0.3331, 0.0004, 0.0562], ["Ga", 0.1674, 0.1677, 0.0565], ["Ga", 0.3338, 0.5004, 0.0564], ["Ga", 0.5001, 0.8337, 0.0564], ["Ga", 0.5005, 0.3337, 0.0563], ["Ga", 0.6668, 0.6666, 0.0564], ["Ga", 0.8335, 0.0005, 0.0569], ["Ga", 0.6667, 0.1673, 0.0567], ["Ga", 0.8336, 0.5, 0.056], ["Ga", 0.0007, 0.8338, 0.0563], ["Ga", 0.0008, 0.3337, 0.0566], ["N", 0.0, 0.5, 0.0705], ["N", 0.1667, 0.8333, 0.0705], ["N", 0.0, 0.0, 0.0705], ["N", 0.1667, 0.3333, 0.0705], ["N", 0.3333, 0.6667, 0.0705], ["N", 0.3333, 0.1667, 0.0705], ["N", 0.5, 0.5, 0.0705], ["N", 0.6667, 0.8333, 0.0705], ["N", 0.5, 0.0, 0.0705], ["N", 0.6667, 0.3333, 0.0705], ["N", 0.8333, 0.6667, 0.0705], ["N", 0.8333, 0.1667, 0.0705], ["Ga", 0.0, 0.5, 0.1131], ["Ga", 0.1667, 0.8333, 0.1131], ["Ga", 0.0, 0.0, 0.1131], ["Ga", 0.1667, 0.3333, 0.1131], ["Ga", 0.3333, 0.6667, 0.1131], ["Ga", 0.3333, 0.1667, 0.1131], ["Ga", 0.5, 0.5, 0.1131], ["Ga", 0.6667, 0.8333, 0.1131], ["Ga", 0.5, 0.0, 0.1131], ["Ga", 0.6667, 0.3333, 0.1131], ["Ga", 0.8333, 0.6667, 0.1131], ["Ga", 0.8333, 0.1667, 0.1131], ["N", 0.1667, 0.6667, 0.1271], ["N", 0.3333, 1.0, 0.1271], ["N", 0.1667, 0.1667, 0.1271], ["N", 0.3333, 0.5, 0.1271], ["N", 0.5, 0.8333, 0.1271], ["N", 0.5, 0.3333, 0.1271], ["N", 0.6667, 0.6667, 0.1271], ["N", 0.8333, 1.0, 0.1271], ["N", 0.6667, 0.1667, 0.1271], ["N", 0.8333, 0.5, 0.1271], ["N", 0.0, 0.8333, 0.1271], ["N", 1.0, 0.3333, 0.1271], ["Ga", 0.1667, 0.6667, 0.1697], ["Ga", 0.3333, 1.0, 0.1697], ["Ga", 0.1667, 0.1667, 0.1697], ["Ga", 0.3333, 0.5, 0.1697], ["Ga", 0.5, 0.8333, 0.1697], ["Ga", 0.5, 0.3333, 0.1697], ["Ga", 0.6667, 0.6667, 0.1697], ["Ga", 0.8333, 1.0, 0.1697], ["Ga", 0.6667, 0.1667, 0.1697], ["Ga", 0.8333, 0.5, 0.1697], ["Ga", 0.0, 0.8333, 0.1697], ["Ga", 1.0, 0.3333, 0.1697], ["N", 0.0, 0.5, 0.1837], ["N", 0.1667, 0.8333, 0.1837], ["N", 0.0, 0.0, 0.1837], ["N", 0.1667, 0.3333, 0.1837], ["N", 0.3333, 0.6667, 0.1837], ["N", 0.3333, 0.1667, 0.1837], ["N", 0.5, 0.5, 0.1837], ["N", 0.6667, 0.8333, 0.1837], ["N", 0.5, 0.0, 0.1837], ["N", 0.6667, 0.3333, 0.1837], ["N", 0.8333, 0.6667, 0.1837], ["N", 0.8333, 0.1667, 0.1837], ["Ga", 0.0, 0.5, 0.2263], ["Ga", 0.1667, 0.8333, 0.2263], ["Ga", 0.0, 0.0, 0.2263], ["Ga", 0.1667, 0.3333, 0.2263], ["Ga", 0.3333, 0.6667, 0.2263], ["Ga", 0.3333, 0.1667, 0.2263], ["Ga", 0.5, 0.5, 0.2263], ["Ga", 0.6667, 0.8333, 0.2263], ["Ga", 0.5, 0.0, 0.2263], ["Ga", 0.6667, 0.3333, 0.2263], ["Ga", 0.8333, 0.6667, 0.2263], ["Ga", 0.8333, 0.1667, 0.2263], ["N", 0.1667, 0.6667, 0.2402], ["N", 0.3333, 1.0, 0.2402], ["N", 0.1667, 0.1667, 0.2402], ["N", 0.3333, 0.5, 0.2402], ["N", 0.5, 0.8333, 0.2402], ["N", 0.5, 0.3333, 0.2402], ["N", 0.6667, 0.6667, 0.2402], ["N", 0.8333, 1.0, 0.2402], ["N", 0.6667, 0.1667, 0.2402], ["N", 0.8333, 0.5, 0.2402], ["N", 0.0, 0.8333, 0.2402], ["N", 1.0, 0.3333, 0.2402], ["H", 0.3333, 1.0, 0.2624], ["H", 0.1667, 0.1667, 0.2624], ["H", 0.3333, 0.5, 0.2624], ["H", 0.5, 0.8333, 0.2624], ["H", 0.6667, 0.6667, 0.2624], ["H", 0.6667, 0.1667, 0.2624], ["H", 0.8333, 0.5, 0.2624], ["H", 0.0, 0.8333, 0.2624], ["H", 1.0, 0.3333, 0.2624], ["Mg", 0.3323, 0.5423, 0.6809], ["O", 0.0754, 0.8908, 0.7047], ["Mg", 0.0093, 0.0077, 0.8862], ["O", 0.7332, 0.2817, 0.8068], ["Ti", 0.1334, 0.9498, 0.6679], ["Ti", 0.4486, 0.8515, 0.6778], ["O", 0.5215, 0.9939, 0.6466], ["Ti", 0.8629, 0.6731, 0.8338], ["O", 0.4754, 0.1031, 0.8058], ["O", 0.3259, 0.5019, 0.914], ["O", 0.8375, 0.1826, 0.9614], ["Ti", 0.6824, 0.1594, 0.6667], ["O", 0.8592, 0.036, 0.9127], ["O", 0.0074, 0.0208, 0.9615], ["O", 0.2336, 0.8442, 0.8344], ["Mg", 0.1583, 0.0062, 0.9399], ["O", 0.9962, 0.2994, 0.7474], ["O", 0.1966, 0.5574, 0.8517], ["O", 0.5019, 0.5411, 0.6519], ["O", 0.6061, 0.0185, 0.8508], ["O", 0.4695, 0.3262, 0.9112], ["O", 0.8066, 0.2847, 0.6943], ["Mg", 0.6497, 0.8106, 0.7249], ["O", 0.0296, 0.342, 0.8123], ["Mg", 0.8455, 0.85, 0.9405], ["O", 0.7953, 0.2882, 0.8635], ["O", 0.1476, 0.5029, 0.6993], ["O", 0.3358, 0.3632, 0.8549], ["Ti", 0.912, 0.9954, 0.7925], ["O", 0.1831, 0.3562, 0.6528], ["Mg", 0.8125, 0.4676, 0.6749], ["Ti", 0.5905, 0.233, 0.7729], ["Mg", 0.9985, 0.6975, 0.9336], ["O", 0.0347, 0.1561, 0.697], ["O", 0.0126, 0.5285, 0.7771], ["O", 0.3784, 0.4049, 0.706], ["Mg", 0.5111, 0.6804, 0.9388], ["O", 0.4934, 0.4942, 0.9586], ["O", 0.4493, 0.818, 0.8014], ["Mg", 0.3429, 0.8471, 0.9401], ["O", 0.8433, 0.1107, 0.7851], ["O", 0.6627, 0.304, 0.6506], ["O", 0.7611, 0.2987, 0.7547], ["O", 0.7172, 0.5487, 0.8676], ["Mg", 0.064, 0.527, 0.8197], ["Ti", 0.3391, 0.3409, 0.9354], ["O", 0.977, 0.1574, 0.8649], ["O", 0.324, 0.6616, 0.9586], ["O", 0.8335, 0.1449, 0.6507], ["O", 0.6993, 0.8316, 0.6496], ["O", 0.0339, 0.5054, 0.9598], ["O", 0.8698, 0.8199, 0.8586], ["O", 0.8402, 0.6797, 0.9604], ["O", 0.9975, 0.9699, 0.6498], ["O", 0.5154, 0.8484, 0.9179], ["Mg", 0.8463, 0.3557, 0.9412], ["O", 0.1395, 0.8104, 0.6493], ["O", 0.6748, 0.8411, 0.9612], ["O", 0.5355, 0.3539, 0.7572], ["O", 0.6845, 0.5404, 0.7013], ["Ti", 0.705, 0.6992, 0.8783], ["O", 0.8489, 0.5107, 0.918], ["O", 0.3339, 0.1811, 0.959], ["Mg", 0.1354, 0.6513, 0.6763], ["Ti", 0.8992, 0.724, 0.7142], ["Ti", 0.217, 0.7148, 0.8672], ["Ti", 0.518, 0.9693, 0.8914], ["Ti", 0.9024, 0.3014, 0.7835], ["O", 0.1791, 0.348, 0.9583], ["O", 0.7428, 0.8375, 0.8014], ["Mg", 0.5925, 0.8365, 0.828], ["Ti", 0.6715, 0.6666, 0.6681], ["Ti", 0.5347, 0.4708, 0.7282], ["O", 0.282, 0.1272, 0.6565], ["O", 0.174, 0.6597, 0.9089], ["O", 0.2381, 0.8588, 0.7708], ["O", 0.9903, 0.0089, 0.7564], ["O", 0.2036, 0.193, 0.9112], ["O", 0.9599, 0.6012, 0.7048], ["O", 0.5045, 0.0117, 0.9607], ["O", 0.7988, 0.6316, 0.6502], ["O", 0.0052, 0.868, 0.9143], ["O", 0.6726, 0.6825, 0.9161], ["Mg", 0.8592, 0.9899, 0.6743], ["O", 0.3263, 0.692, 0.652], ["Mg", 0.012, 0.3414, 0.6741], ["Ti", 0.3601, 0.9086, 0.8026], ["O", 0.7057, 0.5579, 0.8121], ["Mg", 0.0008, 0.1796, 0.9422], ["Mg", 0.3334, 0.9333, 0.7344], ["O", 0.7765, 0.018, 0.7251], ["Mg", 0.5028, 0.1711, 0.9384], ["O", 0.5108, 0.0844, 0.7484], ["Mg", 0.6959, 0.1449, 0.7273], ["Mg", 0.0192, 0.4794, 0.7316], ["Mg", 0.2336, 0.2553, 0.6806], ["Mg", 0.5508, 0.4508, 0.8412], ["O", 0.5156, 0.2579, 0.855], ["O", 0.5849, 0.6341, 0.7471], ["O", 0.3965, 0.7868, 0.8694], ["O", 0.983, 0.488, 0.6515], ["Mg", 0.6868, 0.5132, 0.9383], ["O", 0.665, 0.3344, 0.9588], ["O", 0.9813, 0.7952, 0.8071], ["Ti", 0.1766, 0.5216, 0.9347], ["O", 0.6756, 0.1258, 0.9078], ["Ti", 0.9597, 0.1268, 0.7339], ["Ti", 0.6361, 0.1944, 0.8403], ["Ti", 0.3437, 0.2242, 0.8776], ["Mg", 0.3577, 0.5529, 0.8712], ["Mg", 0.1173, 0.2559, 0.8357], ["O", 0.3889, 0.0061, 0.9068], ["O", 0.5034, 0.7357, 0.6953], ["Mg", 0.0378, 0.7182, 0.7744], ["O", 0.3013, 0.8322, 0.6984], ["O", 0.9726, 0.6008, 0.8474], ["Mg", 0.7192, 0.6735, 0.7789], ["O", 0.9905, 0.3323, 0.9133], ["O", 0.7933, 0.8052, 0.6985], ["O", 0.175, 0.8441, 0.9582], ["O", 0.0678, 0.0818, 0.8146], ["O", 0.5546, 0.6642, 0.8551], ["Mg", 0.6798, 0.008, 0.9424], ["Ti", 0.8699, 0.1882, 0.8894], ["Mg", 0.1326, 0.9557, 0.8291], ["O", 0.8788, 0.7069, 0.7521], ["O", 0.2002, 0.0668, 0.8641], ["O", 0.5808, 0.0277, 0.6958], ["Mg", 0.8424, 0.4717, 0.8784]]}, "definitions": "The barrier for holes is the channel's valence edge less the insulator's, and that for electrons is the insulator's conduction edge less the channel's. By our own rule, the glass's valence edge passes over one filled level for every 20 anions, which in oxides usually puts it 0.2 to 0.7 eV under the highest, and with nitrogen can put it further. Its conduction edge passes over up to as many empty levels that are spread over fewer than ten atoms.", "run_times": ["r²SCAN and HSE06 on the channel's crystal (4 atoms): 11 s on 16 vCPUs (Intel Xeon).", "melt, quench and vibrations of the glass with PET-MAD, 6 runs (120 atoms): 4,976 to 8,808 s each on 4 vCPUs (AMD EPYC).", "r²SCAN relaxation of the glass in the DFT code, 6 runs (120 atoms): 245 to 860 s each on 16 vCPUs (AMD EPYC, Intel Xeon).", "levels of the glass in the DFT code, once with HSE06 and twice with dielectric-dependent PBE0, 6 runs (120 atoms): 356 to 1,437 s each on 16 vCPUs (AMD EPYC, Intel Xeon).", "melt and quench of the insulator on the channel with PET-MAD, 10 runs (297 atoms): 1,451 to 3,775 s each on 16 vCPUs (AMD EPYC).", "r²SCAN relaxation of the stack in the DFT code, 10 runs (387 atoms): 356 to 854 s each on 16 vCPUs (Intel Xeon)."]}